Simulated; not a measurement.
{"formula": "Sc3MnGa2", "space_group": "Cmmm", "property": "magnetocrystalline anisotropy and orbital moments", "method": {"name": "r²SCAN with spin–orbit coupling, in the projected form, by second variation, summed by tetrahedra", "program": "dft", "known_error": "On 20 ferromagnetic metals in our tests, given their measured structures and orders, it had the measured easy direction for 16 and the anisotropy constant within a factor of two for 10, but another order can reverse its sign. r²SCAN has no unique form for spins that can tilt. On 60 random magnets with small cells, in the DFT code but with smearing, older PAW data and coarser k-meshes, the spin–orbit part in its multicollinear form, which we trust less, differed from the projected form's by a median of 21%, and had the other sign for 6. In the projected form, second variation came within 10% of self-consistent runs for 56 of the 58 of those that had both."}, "notes": ["The anisotropy field is 2K/M, the magnetic hardness is √(K/μ₀M²), and the bound on the energy product is for a coercivity as large as that field.", "The anisotropy is for 0 K, and includes the dipolar energy. We haven't tested the orbital moments against measurements.", "An element's sites are numbered as they come in the structure.", "The remaining notes are on the crystal's structure and ground state.", "r²SCAN can give a metal moments that are too large, or that the real one lacks, and can choose the wrong order."], "caution": "Some of these results are doubtful; see the notes after them.", "values": {"anisotropy_constant_MJ_per_m3": 0.054, "anisotropy_energy_meV_per_magnetic_atom": 0.039, "easy_axis": "a", "hard_axis": "c", "direction_is_clear_of_the_k_point_error": true, "anisotropy_field_T": 0.44, "magnetic_hardness_parameter": 0.85, "bound_on_the_energy_product_kJ_per_m3": 19, "spin_magnetisation_T": 0.31, "orbital_moments_μB": {"spins along a": {"Mn": 0.013}, "spins along b": {"Mn": 0.012}}}, "structure": {"cell": {"a": 4.703, "b": 14.221, "c": 3.395}, "sites": [["Sc", "2a", 0, 0, 0], ["Sc", "4i", 0, 0.3293, 0], ["Mn", "2c", 0.5, 0, 0.5], ["Ga", "4j", 0, 0.1585, 0.5]], "relaxed_in": "r²SCAN", "starting_structure": "a calculated one from the Alexandria database"}, "ground_state": {"method": "r²SCAN", "program": "dft", "energy_above_hull_meV_per_atom": 66, "magnetic_order": "ferromagnetic"}, "notes_on_the_results": {"notes": ["Spin–orbit coupling is added to the collinear state by second variation. In r²SCAN the spin moments within atomic spheres are Sc1 −0.18, Sc2 −0.22, Mn 3.96 μB.", "The easiest direction is a. Spins along b cost 0.0385 meV per magnetic atom more, and along c, the hardest, 0.1257. The barrier between the first two is K = 0.054 MJ/m³, to within about 0.007 from the k-points and how they are summed.", "In meV per magnetic atom, the energy along b less that along a is made of +0.0073 from spin–orbit coupling in second variation with smearing, −0.0018 from removing the smearing and +0.0331 from the dipolar fields between the atoms (without a sample's shape). Half the change in each element's spin–orbit energy is Sc +0.0029, Mn +0.0144, Ga −0.0104. That splits what two elements cause together equally between them, and would add up to the first part if second order were exact.", "Orbital moments are means over a site's atoms, projected on orthogonalised (Löwdin) atomic orbitals, in second variation, and positive where parallel to the atom's spin.", "The elements' parts nearly cancel, so second variation may be far off a self-consistent result.", "The dipolar part is summed over the spin density of the run without spin–orbit coupling. It leaves out each atom's field on itself, taking an atom to be all the points that lie nearest to it. With touching spheres as the atoms, it would be +0.0338 meV per magnetic atom, in place of +0.0331.", "In its projected form, r²SCAN sees the spin density only along the direction that is being tested, so a tilt of the spins away from that direction has no exchange field.", "The finest k-mesh has 2,592 points. The directions' energies are summed on it by tetrahedra, which have no smearing but converge more slowly with the k-mesh. The density, the spin and orbital moments and the elements' shares have a Gaussian smearing of 0.1 eV. The PAW data and the cutoff, of 528 eV, are the defaults of the DFT code."]}, "run_times": {"this_property": ["r²SCAN single point (6 atoms, 324 k-points, spin-polarised): 53 s on 4 vCPUs (Intel Xeon).", "NumPy and SciPy, dipolar sum over the spin density: 8 s on 4 vCPUs (Intel Xeon).", "r²SCAN single point with force-theorem magnetic anisotropy, continued from the converged state (6 atoms, 324 k-points, 2,592-point k-mesh for the non-self-consistent bands, spin-polarised): 5.2 min on 4 vCPUs (Intel Xeon).", "Together these used 25 vCPU-minutes."]}}